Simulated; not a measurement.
{"formula": "InPS4", "space_group": "P-1", "property": "refractive index and optical absorption", "method": {"name": "r²SCAN+rVV10 by independent particles, moved to HSE06's gap, without excitons, local fields, phonons or spin–orbit coupling", "program": "dft", "known_error": "In our tests on 54 crystals with direct gaps over 1.2 eV, it missed the refractive index measured below the gap by 3% on average, while Abbe numbers were about a quarter too high, and absorption near the edge was often only half the measured."}, "notes": ["Local fields would lower the index and the absorption most for light polarised perpendicular to its chains.", "The onsets share the error of HSE06's gap. In our tests on 150 semiconductors to which it gave 1 to 4 eV, HSE06 missed the measured gap by 0.3 eV on average, and was up to about 1 eV too narrow in ionic ones.", "Coordinates of k are in the reciprocal axes of the conventional cell.", "The remaining notes are on the crystal's structure and ground state.", "The gap in r²SCAN+rVV10 is typically 20 to 30% too narrow, by our tests."], "caution": "The crystal's structure or ground state is in some doubt; see the notes after the results.", "values": {"refractive_index_at_long_wavelengths": 2.39, "electronic_permittivity": 5.71, "refractive_index_at_589_nm": 2.52, "refractive_index_at_589_nm_by_polarisation": {"at 45° from c": 2.31, "at 44° from b": 2.56, "at 7° from a": 2.68}, "birefringence_at_long_wavelengths": 0.31, "birefringence_at_589_nm": 0.372, "abbe_number": 13, "onset_of_direct_absorption_at_1_per_μm_eV": 3.03, "onset_above_band_gap_eV": 0.19, "onset_of_direct_absorption_at_10_per_μm_eV": 3.47, "direct_absorption_at_589_nm_per_μm": 0, "efficiency_of_an_ideal_solar_cell_0.5_μm_thick_by_direct_absorption_percent": 3.9}, "measured": ["Measured on InPS4 (I-4): refractive index 2.4253 (at 508.6 nm, in the basal plane).", "Measured on InPS4 (I-4): refractive index 2.4518 (at 577 nm, along c).", "Measured on InPS4 (I-4): refractive index 2.3495 (at 643.8 nm, in the basal plane)."], "structure": {"cell": {"a": 6.25, "b": 6.579, "c": 6.873, "alpha": 89.97, "beta": 99.62, "gamma": 91}, "sites": [["In", "2i", 0.2243, 0.37, 0.3624], ["P", "2i", 0.2928, 0.7152, 0.7187], ["S", "2i", 0.0856, 0.7483, 0.9129], ["S", "2i", 0.1003, 0.7445, 0.4395], ["S", "2i", 0.4278, 0.4251, 0.7338], ["S", "2i", 0.4522, 0.0875, 0.2426]], "relaxed_in": "r²SCAN+rVV10", "starting_structure": "a calculated one from the Alexandria database"}, "ground_state": {"method": "r²SCAN+rVV10", "program": "dft", "energy_above_hull_meV_per_atom": 32, "magnetic_order": "none"}, "notes_on_the_results": {"notes": ["Every transition is moved up by 0.68 eV, which makes the least direct gap 3.01 eV, as in HSE06. The band gap in HSE06 is 2.84 eV, and without phonons nothing is absorbed between the two.", "The transition across r²SCAN+rVV10's least direct gap, at a point near k = (0.38, 0.15, 0.04), is weak: its Kane energy 2|p|²/m is 0.13 eV, as a mean over polarisations. The first transition at that point whose mean Kane energy is 1 eV or more lies 1.35 eV higher.", "Some polarisation reaches 1 per μm at 3.01 eV, and at 3.12 eV all of them do, a spread of 0.11 eV. The first polarisation lies at 23° from a and the last at 26° from c, 84° apart.", "Up to 10 eV, the mean ε₂, smoothed by 0.1 eV, has peaks of 7.8 at 5.7 eV and 8.4 at 8.5 eV.", "Sunlight (AM1.5G) offers 2.8 mA/cm² above the band gap of 2.84 eV, of which a film 500 nm thick on a mirror, with no reflection at its front, absorbs 1.7 by direct transitions. With only the radiative loss of a perfect absorber with that gap, a film's efficiency would be 3.9%.", "The remaining notes are on the crystal's structure and ground state.", "Another structure of this formula, a measured one (COD 2106498) in space group I-4, lies 31 meV per atom below the crystal."]}, "run_times": {"this_property": ["HSE06 single point with band energies (12 atoms, 36 k-points, bands at 11 k-points): 22 s on 16 vCPUs (AMD EPYC).", "r²SCAN+rVV10 single point with independent-particle optics (12 atoms, 72 k-points, 36-point k-mesh for the optics, 94 bands, k·p interpolation between the k-points): 21 s on 16 vCPUs (AMD EPYC).", "r²SCAN+rVV10 single point with independent-particle optics (12 atoms, 72 k-points, 1 k-point for the optics, 21 empty bands): 13 s on 16 vCPUs (AMD EPYC).", "Together these used 15 vCPU-minutes."]}}